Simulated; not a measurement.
{"formula": "La2Pd4Ge3As", "space_group": "P4mm", "property": "relaxed structure and formation energy", "method": {"name": "r²SCAN", "program": "dft", "known_error": "On alloys and other crystals with few anions or none in our tests, it missed measured formation enthalpies by 0.05 eV per atom and volumes by 1.5% on average. Its competing phases and elements may have used any of our builds. Put on one zero, their energies agreed within 0.13 meV per atom in nine of ten, but about one magnetic run in fifty ended in another state."}, "notes": ["A learned potential took the relaxation's first steps, and DFT finished it. No distortion of lower symmetry was looked for, except any that an order of spins or orbitals brings, so the crystal may be unstable against one.", "The hull is built from a list of measured and predicted phases of these elements, in the same method. Most of those were relaxed by a learned potential and then loosely by DFT, which in a few left the potential's cell as it was.", "In our tests the cohesive energies of 22 transition metals missed by 0.4 eV per atom on average, and a compound carries its elements' errors in proportion.", "The states at the Fermi level are averaged over about 0.1 eV.", "A label such as La1 counts that element's sites, in the structure's order.", "Our list of phases has no other structure of this formula, so none was compared."], "values": {"formation_energy_eV_per_atom": -0.926, "energy_above_hull_meV_per_atom": 41, "cohesive_energy_eV_per_atom": 4.8, "band_gap_eV": 0.0, "states_at_fermi_level_per_eV_per_atom": 0.44, "unenhanced_sommerfeld_coefficient_mJ_per_K2_per_mol_of_atoms": 1.04, "density_g_per_cm3": 8.49, "volume_Å3_per_atom": 19.49, "magnetic_order": "none", "dimensions_of_bonding": 3, "is_polar": true, "nearest_neighbours_Å": {"Ge–Ge": 2.5, "Pd–Ge": 2.5, "Ge–As": 2.52, "La–As": 3.3, "La–Ge": 3.32}, "neighbours": {"La1": "4 As at 3.30 Å, 8 Pd (4 at 3.35 and 4 at 3.38 Å) and 4 Ge at 3.37 Å [2 more Ge at 3.84 to 3.87 Å]", "La2": "8 Ge (4 at 3.32 and 4 at 3.34 Å) and 8 Pd (4 at 3.33 and 4 at 3.38 Å) [1 more Ge at 3.81 Å]", "Pd1": "2 Ge at 2.54 Å, 2 As at 2.58 Å, 4 Pd at 3.09 Å and 4 La (2 at 3.33 and 2 at 3.35 Å)", "Pd2": "4 Ge (2 at 2.50 and 2 at 2.54 Å), 4 Pd at 3.09 Å and 4 La at 3.38 Å", "Ge1 and Ge2": "1 Ge at 2.50 Å, 4 Pd at 2.54 Å and 4 La at 3.32 to 3.34 Å [1 more La at 3.84 to 3.87 Å]", "Ge3": "4 Pd at 2.50 Å, 1 As at 2.52 Å and 4 La at 3.37 Å [1 more La at 3.81 Å]", "As": "1 Ge at 2.52 Å, 4 Pd at 2.58 Å and 4 La at 3.30 Å"}, "lowest_mixture_of_other_formulas": [{"formula": "LaPd2Ge2", "space_group": "I4/mmm", "share_of_atoms": 0.5, "formation_energy_eV_per_atom": -0.886, "structure_is_from": "the Materials Project"}, {"formula": "Pd2Ge", "space_group": "P-62m", "share_of_atoms": 0.3, "formation_energy_eV_per_atom": -0.522, "structure_is_from": "the Materials Project"}, {"formula": "LaAs", "space_group": "Fm-3m", "share_of_atoms": 0.2, "formation_energy_eV_per_atom": -1.838, "structure_is_from": "the Materials Project"}], "energy_above_that_mixture_meV_per_atom": 41}, "structure": {"cell": {"a": 4.369, "c": 10.213}, "sites": [["La", "1a", 0, 0, 0], ["La", "1b", 0.5, 0.5, 0.4952], ["Pd", "2c", 0.5, 0, 0.2485], ["Pd", "2c", 0.5, 0, 0.7479], ["Ge", "1a", 0, 0, 0.3759], ["Ge", "1a", 0, 0, 0.6206], ["Ge", "1b", 0.5, 0.5, 0.8678], ["As", "1b", 0.5, 0.5, 0.1149]], "relaxed_in": "r²SCAN", "before_relaxation": {"source": "a calculated one, made by putting other elements into a structure from the Materials Project or the Crystallography Open Database and relaxing it with the learned potential PET-OMat", "space_group": "P4mm", "cell": {"a": 4.38, "c": 10.34}, "sites": [["La", "1a", 0, 0, 0], ["La", "1b", 0.5, 0.5, 0.4906], ["Pd", "2c", 0.5, 0, 0.2462], ["Pd", "2c", 0.5, 0, 0.7453], ["Ge", "1a", 0, 0, 0.373], ["Ge", "1a", 0, 0, 0.6172], ["Ge", "1b", 0.5, 0.5, 0.8663], ["As", "1b", 0.5, 0.5, 0.112]]}}, "notes_on_the_results": {"notes": ["Through its 4 As, La1 shares edges with 4 La, and corners with 4 La (La–As–La 138°). That count leaves out Pd and Ge.", "The formation energy is relative to double hcp La, fcc Pd (ferromagnetic in r²SCAN, unlike the real metal; the moments lower that metal by about 10 meV per Pd atom), diamond Ge and black As (not its usual form).", "No lower state came from starting with parallel spins."]}, "run_times": {"relaxation_and_ground_state": ["The learned potential PET-MAD, first guess at the structure, which DFT may not use (10 atoms): 11 s on 4 vCPUs (Intel Xeon).", "r²SCAN single point, 5 runs (10 atoms): from 14 s (192 k-points, light settings) to 30 s (192 k-points, spin-polarised, light settings) on 4 vCPUs (AMD EPYC), summing to 1.8 min.", "r²SCAN relaxation (10 atoms, 196 k-points, 5 steps): 26 s on 4 vCPUs (AMD EPYC).", "r²SCAN single point with band energies (10 atoms, 256 k-points, bands at 115 k-points): 14 s on 16 vCPUs (AMD EPYC).", "Together these used 13 vCPU-minutes."]}}